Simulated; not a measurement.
{"formula": "Sr3UO6", "space_group": "P2_1/c", "property": "elastic stiffness", "method": {"name": "r²SCAN, from the stresses under strains of about 1% with the atoms relaxed, at 0 K", "program": "dft", "known_error": "In our tests of r²SCAN on semiconductors and insulators without moments, the bulk modulus was typically 6% from the measured one (167 crystals), and the shear modulus 4%, mostly too high (57)."}, "notes": ["The constants are the independent ones, in Voigt's notation, with x along a and y in the plane of a and b.", "The first three moduli are a polycrystal's, as Hill's means of Reuss's and Voigt's bounds, and they give the sound speeds and the Debye temperature. The hydrostatic bulk modulus is a single crystal's, in the limit of zero pressure. The minimum conductivity is Cahill's estimate of what vibrations alone would carry in the same solid fully disordered, at high temperature, and isn't the crystal's.", "An elastically stable crystal can still have unstable vibrations.", "The values leave out spin–orbit coupling.", "The remaining notes are on the crystal's structure and ground state.", "A real form can lie above another if it is made at high pressure or temperature. DFT can also misrank two forms, as r²SCAN puts rutile above anatase, and hcp Co above bcc.", "Where empty 5f levels set the gap, that in r²SCAN can be far narrower than a hybrid functional's, and we haven't tested it against measurement.", "With spin–orbit coupling a gap in r²SCAN is usually too narrow, so it needn't be nearer the real one than the gap without."], "caution": "The crystal's structure or ground state is in some doubt; see the notes after the results.", "values": {"bulk_modulus_GPa": 102, "shear_modulus_GPa": 45.2, "young_modulus_GPa": 118, "poisson_ratio": 0.31, "elastically_stable": true, "elastic_constants_GPa": {"C11": 168, "C12": 79.3, "C13": 66.8, "C22": 180, "C23": 65.3, "C33": 150, "C44": 49.6, "C55": 43.4, "C66": 42.3, "C15": -2.3, "C25": -11.2, "C35": 14.0, "C46": -5.2}, "density_g_per_cm3": 6.13, "hydrostatic_bulk_modulus_GPa": 101, "bulk_modulus_bounds_GPa": [101, 102], "shear_modulus_bounds_GPa": [44.2, 46.2], "universal_anisotropy_index": 0.24, "bulk_over_shear_modulus": 2.25, "young_moduli_along_x_y_z_GPa": [122, 128, 108], "linear_compressibilities_along_x_y_z_per_TPa": [3.0, 2.67, 4.22], "longitudinal_sound_speed_km_per_s": 5.14, "transverse_sound_speed_km_per_s": 2.71, "mean_sound_speed_km_per_s": 3.03, "debye_temperature_K": 357, "minimum_lattice_thermal_conductivity_W_per_m_K": 0.92}, "structure": {"cell": {"a": 6.007, "b": 6.24, "c": 10.473, "beta": 124.58}, "sites": [["Sr", "2a", 0, 0, 0], ["Sr", "4e", 0.2284, 0.0508, 0.7437], ["U", "2d", 0.5, 0, 0.5], ["O", "4e", 0.1675, 0.1767, 0.4491], ["O", "4e", 0.2499, 0.7265, 0.4239], ["O", "4e", 0.3935, 0.0613, 0.275]], "relaxed_in": "r²SCAN", "starting_structure": "a calculated one from the Materials Project"}, "ground_state": {"method": "r²SCAN", "program": "dft", "energy_above_hull_meV_per_atom": 6, "magnetic_order": "none"}, "notes_on_the_results": {"notes": ["The remaining notes are on the crystal's structure and ground state.", "The crystal's relaxation began in space group P2_1 with 20 atoms in the primitive cell, and ended within 0.03 Å of the higher symmetry of space group P2_1/c.", "The crystal lies 6 meV per atom above another structure of this formula, one built by analogy with a form of Ca₃UO₆, in space group R-3."]}, "run_times": {"this_property": ["r²SCAN relaxation in a fixed cell for the elastic constants, 9 runs (20 atoms, 60 k-points): from 9 s (1 step) to 38 s (4 steps) on 16 vCPUs, summing to 3.3 min."]}}